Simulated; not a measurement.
{"formula": "HfNi", "space_group": "Cmcm", "property": "surface energy and work function", "of": {"face": "(0 2 1)", "terminations": ["Ni, with Ni at 0.52 Å beneath it as cut", "Hf, with Hf at 0.18 Å beneath it as cut"]}, "method": {"name": "r²SCAN on a slab", "program": "dft", "known_error": "In our r²SCAN tests, work functions were 0.2 eV too low on average and up to 0.7 (37 faces of 16 crystals), and five elements' mean surface energies within 21% of measurement; compounds' are untested."}, "notes": ["The slab has no spin, so any moment that Ni would take up at the face is left out.", "The surface stress is rough: in our test on one face of a metal, it went from 0.8 to 1.9 N/m with the mesh and the thickness.", "The cut breaks 34.2 Hf–Ni (2.64 to 2.72 Å), 9.8 Hf–Hf (3.38 Å) and 4.9 Ni–Ni (2.61 Å) bonds per nm², for the two new faces together.", "The slab's two sides differ, so its energy and stress are their means, and any pair of numbers is in the order of the terminations.", "The slab is bare and stoichiometric. A learned potential (PET-OMat) chose its cut and starting positions, from which r²SCAN relaxed it, with its middle held. A reconstruction may have been missed, and no other thickness was tried.", "The values leave out spin–orbit coupling."], "structure": {"cell": {"a": 3.214, "b": 9.832, "c": 4.046}, "sites": [["Hf", "4c", 0, 0.1395, 0.25], ["Ni", "4c", 0, 0.4163, 0.25]], "relaxed_in": "r²SCAN", "starting_structure": "a calculated one from the Materials Project", "slab": {"atoms": 20, "thickness_A": 15.6, "surface_cell": {"a": 3.21, "b": 6.57, "gamma": 104.2}}}, "values": {"mean_surface_energy_J_per_m2": 2.48, "work_function_eV": [4.19, 3.91], "mean_tensile_surface_stress_averaged_over_directions_N_per_m": 1.0, "outer_atoms_move_out_from_slab_middle_A": [{"Ni": -0.18}, {"Hf": -0.15}]}, "ground_state": {"method": "r²SCAN", "program": "dft", "energy_above_hull_meV_per_atom": 0, "magnetic_order": "none"}, "notes_on_the_results": {"notes": ["Another cut of this face gives 2.51 J/m², as the mean of its two sides."]}, "run_times": {"this_property": ["The learned potential PET-OMat, first guess at the structure, which DFT may not use (4 atoms): 9 s on 4 vCPUs (AMD EPYC).", "The learned potential PET-OMat, screening and relaxations of candidate slabs, 3 runs (at most 112 atoms): from 20 s (1 face) to 74 s (12 faces) on 16 vCPUs, summing to 2.5 min.", "r²SCAN relaxation in a fixed cell (12 atoms, 108 k-points, cell with vacuum, 5 steps): 15 s on 16 vCPUs (AMD EPYC).", "r²SCAN single point, 4 runs: from 25 s (4 atoms, 17×17×17 k-mesh) to 2.3 min (12 atoms, 238 k-points, cell with vacuum) on 4 vCPUs, summing to 5.4 min.", "r²SCAN relaxation in a fixed cell, 3 runs (cell with vacuum): from 42 s (16 atoms, 84 k-points, 4 steps) to 4.7 min (40 atoms, 36 k-points, 5 steps) on 16 vCPUs (Intel Xeon), summing to 9.2 min.", "r²SCAN single point, 4 runs: from 29 s (16 atoms, 289 k-points, cell with vacuum) to 3.2 min (40 atoms, 85 k-points, cell with vacuum) on 16 vCPUs, summing to 6.7 min.", "Together these used 5.3 vCPU-hours.", "These runs were for 4 cuts of its faces together."]}}